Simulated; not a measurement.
{"formula": "Ca3Ni2Sn2", "space_group": "Pbcm", "property": "Mössbauer parameters", "of": {"nucleus": "119Sn"}, "method": {"name": "r²SCAN", "program": "dft", "known_error": "In our tests its isomer shifts missed 27 measured ones by 0.12 mm/s on average, and its splittings were typically a quarter off, and too large for tin(II)."}, "notes": ["The parameters are for atoms at rest. Velocities are for the γ ray of 23.87 keV. The splitting has the sign of eQVzz, for the excited level's tabulated quadrupole moment Q of −132 mb (Stone, IAEA, INDC(NDS)-0833, 2021). A site's number counts its element's sites in the structure's order.", "The isomer shift is against CaSnO₃ or SnO₂, from the density at the nucleus by a straight line that is fitted to the measured shifts of 27 sites. How well it ranks similar crystals hasn't been tested.", "Spin–orbit coupling is left out, which can move the gradients at and beside Sn. In our tests it moved some heavy elements' by next to nothing, and Bi's in Bi₂Se₃ by over half."], "structure": {"cell": {"a": 5.781, "b": 8.444, "c": 13.343}, "sites": [["Ca", "4d", 0.1545, 0.2454, 0.25], ["Ca", "8e", 0.3508, 0.6064, 0.5995], ["Ni", "8e", 0.1117, 0.5272, 0.0829], ["Sn", "4c", 0.1341, 0.25, 0], ["Sn", "4d", 0.3282, 0.5922, 0.25]], "relaxed_in": "r²SCAN", "starting_structure": "a calculated one from the Alexandria database"}, "values": {"sites": {"Sn1": {"isomer_shift_mm_per_s": 1.65, "quadrupole_splitting_mm_per_s": 0.69, "Vzz_1e21_V_per_m2": -8.1, "asymmetry": 0.36, "Vzz_axis": "at 13° to its shortest bond (to Ni)"}, "Sn2": {"isomer_shift_mm_per_s": 1.79, "quadrupole_splitting_mm_per_s": 0.21, "Vzz_1e21_V_per_m2": -2.55, "asymmetry": 0.07, "Vzz_axis": "at 86° to its shortest bond (to Ni)"}}, "mean_isomer_shift_mm_per_s": 1.72}, "ground_state": {"method": "r²SCAN", "program": "dft", "energy_above_hull_meV_per_atom": 11, "magnetic_order": "none"}, "notes_on_the_results": {"notes": ["By Löwdin's projections, Sn1's valence shell holds 1.43 s and 3.42 p electrons, of which the p orbital along the axis of Vzz holds 1.14 electrons, and the two across it 1.14 each on average; Sn2's valence shell holds 1.42 s and 3.56 p electrons, of which the p orbital along the axis of Vzz holds 1.21 electrons, and the two across it 1.17 each on average. These counts move charge from anions to cations, so they compare only between sites with like neighbours, and to about 0.03 electron. In our tests an imbalance of under 0.2 electron followed the gradient poorly. In a few test crystals an s electron was worth about +3.6 mm/s of shift, and a p electron −0.4."]}, "run_times": {"this_property": ["r²SCAN single point with electric field gradients, 2 runs (28 atoms): 42 s (105 k-points) and 53 s (168 k-points) on 16 vCPUs (Intel Xeon).", "r²SCAN single point (28 atoms, 140 k-points): 76 s on 16 vCPUs (Intel Xeon).", "Together these used 46 vCPU-minutes."]}}